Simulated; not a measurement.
{"formula": "Ba2Ni4Ga3Si", "space_group": "P-4m2", "property": "electric field gradients and quadrupole couplings", "method": {"name": "r²SCAN", "program": "our DFT code", "known_error": "In our tests on 74 crystals, 83 quadrupole couplings of various elements lay typically 10% from the measured ones, and within 25% four times in five, though small ones can be far off."}, "notes": ["The gradients are for atoms at rest. Vzz is the tensor's principal value of largest size. A coupling is the size of eQVzz/h, for the isotope's tabulated quadrupole moment Q (Stone, IAEA, INDC(NDS)-0833, 2021). A site's number counts its element's sites in the structure's order."], "caution": "Some of these results are doubtful; see the notes after them.", "values": {"sites": {"Ba": {"Vzz_1e21_V_per_m2": -9.16, "asymmetry": 0.13, "isotope": "137Ba", "quadrupole_coupling_size_MHz": 52.3, "highest_NQR_line_MHz": 26.2}, "Ni1": {"Vzz_1e21_V_per_m2": -0.18, "asymmetry": 0.0, "isotope": "61Ni", "quadrupole_coupling_size_MHz": 0.724, "highest_NQR_line_MHz": 0.362}, "Ni2": {"Vzz_1e21_V_per_m2": -0.64, "asymmetry": 0.0, "isotope": "61Ni", "quadrupole_coupling_size_MHz": 2.5, "highest_NQR_line_MHz": 1.25}, "Ni3": {"Vzz_1e21_V_per_m2": 2.04, "asymmetry": 0.5, "isotope": "61Ni", "quadrupole_coupling_size_MHz": 7.99, "highest_NQR_line_MHz": 4.16}, "Ga1": {"Vzz_1e21_V_per_m2": -1.44, "asymmetry": 0.0, "Vzz_axis": "along c", "isotope": "69Ga", "quadrupole_coupling_size_MHz": 5.96, "highest_NQR_line_MHz": 2.98}, "Ga2": {"Vzz_1e21_V_per_m2": 4.11, "asymmetry": 0.12, "Vzz_axis": "along c", "isotope": "69Ga", "quadrupole_coupling_size_MHz": 17.0, "highest_NQR_line_MHz": 8.52}, "Si": {"Vzz_1e21_V_per_m2": -2.15, "asymmetry": 0.0}}}, "structure": {"cell": {"a": 4.186, "c": 11.366}, "sites": [["Ba", "2g", 0, 0.5, 0.2525], ["Ni", "1a", 0, 0, 0], ["Ni", "1b", 0.5, 0.5, 0], ["Ni", "2g", 0, 0.5, 0.5925], ["Ga", "1c", 0.5, 0.5, 0.5], ["Ga", "2g", 0, 0.5, 0.905], ["Si", "1d", 0, 0, 0.5]], "relaxed_in": "r²SCAN", "starting_structure": "a guess, made by putting other elements into a known structure and scaling its cell"}, "ground_state": {"method": "r²SCAN", "program": "our DFT code", "energy_above_hull_meV_per_atom": 156, "magnetic_order": "none"}, "notes_on_the_results": {"notes": ["By Löwdin's projections, Ga1's p orbital along the axis of Vzz holds 0.83 electrons, and the two across it 0.72 each on average; Ga2's p orbital along the axis of Vzz holds 0.78 electrons, and the two across it 0.78 each on average. These counts move charge from anions to cations, so they compare only between sites with like neighbours, and to about 0.03 electron. In our tests an imbalance of under 0.2 electron followed the gradient poorly.", "The gradient at Ni1, Ni2 and Ni3 is less sure than the known error says. In our repeats of gradients over 0.3 × 10²¹ V/m² that passed our other checks, our DFT code's and VASP's sizes differed by over a quarter at 17 of 48 sites of Ni and 12 of 44 of Ir, against 4% of all others.", "At Ba, Ni1, Ni2, Ni3 and Si, a coarser mesh of k-points may change the gradient by up to a quarter, or by 0.04 × 10²¹ V/m² where it is small.", "The remaining notes are on the crystal's structure and ground state.", "The crystal's relaxation moved far from the starting structure."]}, "run_times": {"this_property": ["Our DFT code, r²SCAN single point with electric field gradients, 2 runs (10 atoms): 20 s (968 k-points) and 42 s (1,960 k-points) on 16 vCPUs (AMD EPYC).", "Our DFT code, r²SCAN single point (10 atoms, 486 k-points): 87 s on 4 vCPUs (AMD EPYC).", "Together these used 22 vCPU-minutes."]}}